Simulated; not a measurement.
{"formula": "La2Al4O9", "space_group": "Pbam", "property": "dielectric response", "method": {"name": "r²SCAN perturbation theory, at 0 K", "program": "dft", "known_error": "In our tests against measurements, in r²SCAN, electronic permittivities of main-group and closed-shell compounds were typically 4% too high (65 crystals)."}, "notes": ["The indices and the reflectance, at normal incidence, hold well below the gap and above the vibrations, and the polarisability is by Clausius and Mossotti's relation. A single permittivity is a mean over directions, and the single index and the reflectance follow from the mean electronic permittivity. The principal indices are listed lowest first, and the birefringence is their spread.", "Tensors have x along a and y in the plane of a and b, and a Born tensor is that of the atom at its site's listed position, with a row for each direction of the field. An element's sites are numbered in the structure's order.", "The listed frequencies are harmonic, at Γ and transverse, with each degenerate set given once, and a negative one is imaginary. Stability away from Γ wasn't calculated.", "The remaining notes are on the crystal's structure and ground state.", "The gap in r²SCAN is typically 20 to 30% too narrow, by our tests."], "values": {"static_permittivity": null, "electronic_permittivity": 3.54, "ionic_permittivity": null, "refractive_index": 1.88, "principal_refractive_indices": [1.831, 1.903, 1.913], "birefringence": 0.081, "reflectance_below_the_gap": 0.094, "electronic_polarisability_Å3_per_formula_unit": 19.9, "static_permittivity_tensor": null, "electronic_permittivity_tensor": [[3.66, 0, 0], [0, 3.62, 0], [0, 0, 3.35]], "born_charges_e": [{"site": "La", "mean": 4.11, "tensor": [[4.68, 0.77, 0], [0.85, 4.27, 0], [0, 0, 3.39]]}, {"site": "Al1", "mean": 2.93, "tensor": [[2.72, -0.11, 0], [0.05, 2.97, 0], [0, 0, 3.1]]}, {"site": "Al2", "mean": 2.66, "tensor": [[2.53, -0.12, 0], [-0.13, 2.68, 0], [0, 0, 2.76]]}, {"site": "O1", "mean": -2.02, "tensor": [[-1.93, -0.52, 0], [-0.48, -2.24, 0], [0, 0, -1.88]]}, {"site": "O2", "mean": -2.31, "tensor": [[-2.0, 0.18, 0], [0.32, -3.18, 0], [0, 0, -1.77]]}, {"site": "O3", "mean": -1.99, "tensor": [[-2.21, -0.38, 0], [-0.37, -1.63, 0], [0, 0, -2.12]]}, {"site": "O4", "mean": -2.2, "tensor": [[-2.38, -0.04, 0.06], [0.11, -2.0, 0.2], [0.15, 0.21, -2.21]]}], "infrared_active_frequencies_cm-1": [-76, 123, 130, 154, 157, 164, 171, 199, 251, 274, 279, 295, 305, 328, 356, 382, 388, 407, 409, 414, 423, 452, 471, 495, 533, 559, 576, 605, 639, 720, 737, 739, 746, 770, 953, 962], "permittivity_that_each_adds": null, "other_optical_frequencies_cm-1": [-119, 59, 66, 121, 122, 139, 170, 176, 182, 226, 252, 259, 272, 288, 289, 299, 312, 322, 328, 338, 357, 358, 372, 373, 384, 391, 392, 399, 404, 423, 452, 472, 476, 487, 499, 535, 561, 564, 569, 570, 588, 590, 602, 621, 708, 712, 720, 771, 780, 829, 861], "highest_polar_longitudinal_frequency_cm-1": 980}, "structure": {"cell": {"a": 7.639, "b": 8.395, "c": 5.666}, "sites": [["La", "4g", 0.1489, 0.325, 0], ["Al", "4e", 0, 0, 0.2588], ["Al", "4h", 0.1425, 0.6612, 0.5], ["O", "2d", 0, 0.5, 0.5], ["O", "4g", 0.1533, 0.0514, 0], ["O", "4h", 0.1479, 0.0727, 0.5], ["O", "8i", 0.103, 0.782, 0.2499]], "relaxed_in": "r²SCAN", "starting_structure": "a calculated one from the Materials Project"}, "ground_state": {"method": "r²SCAN", "program": "dft", "energy_above_hull_meV_per_atom": 115, "magnetic_order": "none"}, "notes_on_the_results": {"notes": ["The static permittivity is too unsure to count as a result. A vibration at Γ is imaginary, at 119i cm⁻¹, so in r²SCAN the crystal would distort, unless zero-point motion or heat holds it. The ions' response holds only at a minimum. Moving the atoms along the vibration at 119i cm⁻¹ would lower the space group to P2_12_12. From the electrons and the real vibrations alone, the static permittivity would be 13.3 along a, 13.9 along b and 9.46 along c, with a mean of 12.2.", "The lowest optical vibration's kinetic energy is 72% O and 22% La, and the highest one's 81% O and 19% Al.", "By site, the lowest vibration's kinetic energy is 62% O1 and 22% La.", "The structure's symmetry forbids piezoelectricity."]}, "run_times": {"this_property": ["r²SCAN DFPT Γ-point phonons, permittivity and Born charges with their ground state (30 atoms, 24 k-points, further k-points of its own for the field's response): 46 s on 16 vCPUs (AMD EPYC)."]}}